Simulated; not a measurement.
{"formula": "SrZr(PO4)2", "space_group": "P-1", "property": "point defect", "of": {"defect": "Li on Sr's site"}, "method": {"name": "DD-RSH-CAM supercell at one k-point, with the atoms held where r²SCAN left them after a search in PBEsol, and corrected for its size", "program": "VASP 6.6.1, with our DFT code for the band gap and the permittivities, and pydefect 0.10.1 for the correction", "known_error": "Four deep acceptors' levels were 0.4 to 1.2 eV deeper than measured."}, "notes": ["Charges from +1 to −1 were calculated, in a supercell of 96 atoms whose images lie 10.8 Å apart. There, at one mean-value k-point, away from Γ, VASP relaxed ten defect structures with PBEsol, and then, with r²SCAN, the best at each charge that the defect held. A relaxation stops, often at its first step in the second functional, once it is predicted to gain under 4 meV more in the first or 8 meV in the second, and that gain is counted. One that runs out of steps may have up to 50 meV left. The size correction (after Kumagai and Oba) uses a static permittivity of 8.6 to 11.8 by axis.", "VASP then ran DD-RSH-CAM on three of the defect's structures and on the perfect cell, with the atoms held. Those are the states that were stable in r²SCAN or might become so, and the hybrid hasn't tested any other charge. The valence-band top is the perfect cell's highest level, moved by r²SCAN's step from its k-point to the true top, and the gap of 8.4 eV is DD-RSH-CAM's by our DFT code. DD-RSH-CAM's share of exact exchange falls from 100% at short range to 33% at long range, which is the inverse of the crystal's electronic permittivity, and is half way between at 0.3 Å. Where a band edge is made of d levels whose shell isn't full, DD-RSH-CAM's gap can be far too wide: by 1 to 3 eV in the monoxides from MnO to NiO (Liu et al., 2020, J. Phys.: Condens. Matter 32, 015502). In our tests it is 0.7 eV too wide in TiO₂, whose shell is empty, and in LiCoO₂, whose cobalt has no moment, it is 6.5 eV where HSE06 gives 4.2.", "Only the nearest neighbours are listed, so longer bonds may be left out.", "The remaining notes are on the crystal's structure and ground state.", "The gap in r²SCAN is typically 20 to 30% too narrow, by our tests."], "caution": "Some of these results are doubtful; see the notes after them.", "structure": {"cell": {"a": 5.143, "b": 7.753, "c": 7.911, "alpha": 92.6, "beta": 95.97, "gamma": 90.35}, "sites": [["Sr", "2i", 0.1988, 0.0241, 0.2705], ["Zr", "2i", 0.1614, 0.5268, 0.2224], ["P", "2i", 0.2847, 0.2492, 0.872], ["P", "2i", 0.2995, 0.7098, 0.6251], ["O", "2i", 0.0617, 0.6858, 0.7281], ["O", "2i", 0.0878, 0.2574, 0.7091], ["O", "2i", 0.192, 0.4175, 0.9663], ["O", "2i", 0.2387, 0.0872, 0.961], ["O", "2i", 0.2697, 0.5803, 0.4732], ["O", "2i", 0.3105, 0.8971, 0.5778], ["O", "2i", 0.4301, 0.7266, 0.1679], ["O", "2i", 0.4518, 0.3335, 0.2594]], "relaxed_in": "r²SCAN", "starting_structure": "a calculated one from the Materials Project"}, "values": {"host_band_gap_eV": 8.42, "stable_charges": [0, -1], "further_charges_may_be_stable": true, "transition_levels": [{"charges": "0/-1", "above_valence_band_eV": 2.44, "below_conduction_band_eV": 5.98}]}, "ground_state": {"method": "r²SCAN", "program": "our DFT code", "energy_above_hull_meV_per_atom": 5, "magnetic_order": "none"}, "notes_on_the_results": {"notes": ["As the Fermi level rises through the gap, the defect's charge goes from 0 to −1. (0/−1) lies 2.44 eV above the valence-band top and 5.98 eV below the conduction-band bottom. No positive state was found to be stable in the gap (but no starting structure put a second hole into the first one's distortion).", "Counting from the valence-band top, the study from r²SCAN's energies, in HSE06's gap of 6.1 eV, has (0/−1) at 1.66 eV. That puts (0/−1) 4.44 eV below HSE06's conduction-band bottom. That study's energy at a charge of 0 isn't plain r²SCAN's, whose self-interaction tends to spread a carrier. The trapped hole's energy is taken from its orbital, as calculated in the same structure without that carrier.", "At a charge of −1, it has 4 O at 1.92 to 3.13 Å, where Sr had 9 O at 2.55 to 3.05 Å (of which 5 O are now 2.92 to 4.06 Å away), and lies 1.2 Å off the site. At a charge of 0, with one unpaired electron and 76% of the atoms' spin on one O, it has 4 O at 1.92 to 3.09 Å, where Sr had 9 O at 2.55 to 3.05 Å (of which 5 O are now 2.95 to 4.13 Å away), and lies 1.3 Å off the site.", "At a charge of 0, DD-RSH-CAM leaves a force of 2.1 eV/Å, net of any in the perfect cell, on an atom, so that state might gain up to some tenths of an eV by relaxing. With self-interaction taken out, the study in r²SCAN traps a hole 1.66 eV from the valence-band top, at a charge of 0. Methods can differ by half an eV or more on such a carrier, even on one structure."]}, "run_times": {"this_property": ["Our DFT code, r²SCAN DFPT permittivity and Born charges with their ground state (24 atoms, 36 k-points, further k-points of its own for the field's response): 16 s on 16 vCPUs (AMD EPYC).", "Our DFT code, RPA@r²SCAN dielectric matrix at one q-point with its ground state (24 atoms, 2 k-points, 1,307 empty bands, 150 eV screening cutoff): 33 s on 16 vCPUs (AMD EPYC).", "Our DFT code, DD-RSH-CAM single point (24 atoms, 16 k-points): 62 s on 16 vCPUs (AMD EPYC).", "Our DFT code, DD-RSH-CAM's screened stand-in single point with band energies (24 atoms, 16 k-points, bands at 2 k-points): 82 s on 16 vCPUs (AMD EPYC).", "Our DFT code, r²SCAN single point (24 atoms, 36 k-points): 18 s on 4 vCPUs (Intel Xeon).", "Our DFT code, HSE06 single point with band energies (24 atoms, 16 k-points, bands at 2 k-points): 95 s on 16 vCPUs (AMD EPYC).", "Our DFT code, r²SCAN single point with band energies (24 atoms, 64 k-points, bands at 4 k-points): 11 s on 16 vCPUs (AMD EPYC).", "Our DFT code, r²SCAN DFPT Γ-point phonons, permittivity and Born charges with their ground state (24 atoms, 36 k-points, further k-points of its own for the field's response): 63 s on 16 vCPUs (AMD EPYC).", "pydefect, finite-size charge corrections, 25 runs: 2 to 5 s each on 4 vCPUs (AMD EPYC), summing to 68 s.", "Its runs, timed or not, include those on the perfect crystal, and the semilocal search for the defect's structures."]}}